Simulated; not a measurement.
{"formula": "CuMnSbO6", "space_group": "P4_2nm", "property": "surface energy and band edges", "of": {"face": "(1 0 1)", "terminations": ["O, with Mn at 0.12 Å, O at 0.22 Å, O at 1.33 Å and SbO at 1.50 Å beneath it as cut", "O, with CuO at 0.17 Å beneath it as cut"]}, "method": {"name": "r²SCAN+U (U = 1.7 eV on Mn) on a slab, with HSE06 for the band edges that are marked so", "program": "dft"}, "notes": ["The cut breaks 8.8 Cu–O (1.96 to 1.97 Å) and 8.8 Mn–O (1.88 to 1.91 Å) bonds per nm², for the two new faces together.", "The slab's two sides differ, so its energy and stress are their means, and any pair of numbers is in the order of the terminations.", "With a U, the d or f electrons at a face may have several states, and no other was sought.", "The slab is bare and stoichiometric. A learned potential (PET-OMat) chose its cut and starting positions, from which r²SCAN+U relaxed it, with its middle held.", "The values leave out spin–orbit coupling.", "The remaining notes are on the crystal's structure and ground state.", "r²SCAN binds monovalent Cu in oxides too weakly against divalent Cu and the metal, by about 0.1 eV for each Cu atom in our test against measurement. So it makes Cu₂O unstable against CuO and Cu, though the real one is stable.", "r²SCAN+U can choose the wrong magnetic order, or give one to a crystal that really has none."], "caution": "Some of these results are doubtful; see the notes after them.", "values": {"mean_surface_energy_J_per_m2": null, "ionisation_energy_eV": null, "electron_affinity_eV": null}, "structure": {"cell": {"a": 4.517, "c": 8.99}, "sites": [["Cu", "2a", 0, 0, 0], ["Mn", "2a", 0, 0, 0.3321], ["Sb", "2a", 0, 0, 0.6675], ["O", "4c", 0.1892, 0.1892, 0.1715], ["O", "4c", 0.1921, 0.1921, 0.4951], ["O", "4c", 0.2012, 0.2012, 0.8336]], "relaxed_in": "r²SCAN+U (U = 1.7 eV on Mn)", "starting_structure": "a calculated one from the Alexandria database", "slab": {"atoms": 108, "thickness_A": 24.2, "surface_cell": {"a": 4.51, "b": 10.07, "gamma": 90.0}}}, "ground_state": {"method": "r²SCAN+U", "program": "dft", "energy_above_hull_meV_per_atom": 22, "magnetic_order": "antiferromagnetic"}, "notes_on_the_results": {"notes": ["The slab, or the cell that it's set against, may not have kept the crystal's state of spins and orbitals, since the slab has under a quarter of that cell's gap. So its figures are unreliable, and none is given as a value.", "The remaining notes are on the crystal's structure and ground state.", "In its magnetic order, a distortion shifts atoms by up to 0.02 Å, which is averaged out in the structure that is given.", "The crystal has moments on Cu, which has no U, and in our tests on such compounds the gap in r²SCAN+U was typically a third of HSE06's."], "on_the_method": {"known_error": "None applies, since it gives no value."}}, "run_times": {"this_property": ["The learned potential PET-OMat, first guess at the structure, which DFT may not use (36 atoms): 11 s on 4 vCPUs (AMD EPYC).", "The learned potential PET-OMat, screening and relaxations of candidate slabs, 5 runs: from 12 s (at most 96 atoms) to 11 min (at most 200 atoms, 10 faces) on 16 vCPUs (AMD EPYC), summing to 20 min.", "r²SCAN+U relaxation in a fixed cell, 9 runs (spin-polarised, cell with vacuum): from 5.6 min (108 atoms, 9 k-points, 6 steps) to 24 min (108 atoms, 32 k-points, 6 steps) on 16 vCPUs (Intel Xeon), summing to 1.8 h.", "r²SCAN+U single point, 15 runs (spin-polarised): from 39 s (108 atoms, 4 k-points, cell with vacuum) to 37 min (216 atoms, 9 k-points, cell with vacuum) on 16 vCPUs, summing to 1.9 h.", "r²SCAN+U single point, 2 runs (108 atoms, 72 k-points, spin-polarised, cell with vacuum): 15 to 16 min each on 32 vCPUs (Intel Xeon).", "r²SCAN+U single point with band energies, 5 runs (spin-polarised): from 15 s (36 atoms, 60 k-points, bands at 1 k-point) to 44 min (216 atoms, 9 k-points, bands at 14 k-points, cell with vacuum) on 16 vCPUs, summing to 1.8 h.", "HSE06 single point with band energies (36 atoms, 30 k-points, bands at 3 k-points, spin-polarised): 99 s on 32 vCPUs (Intel Xeon).", "HSE06 single point, 3 runs (spin-polarised, cell with vacuum): from 19 min (108 atoms, 4 k-points) to 33 min (72 atoms, 10 k-points) on 16 vCPUs (Intel Xeon), summing to 78 min.", "Together these used 130 vCPU-hours.", "These runs were for 4 cuts of its faces together."]}}